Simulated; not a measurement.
{"kind": "a ferroelectric domain wall's energy and its barrier to moving", "material": "ZrO₂", "phase": "the polar orthorhombic phase (Pca2₁), with its long axis a, its polar and spacer layers of oxygen stacked along b, and its polar axis c. Its non-polar parent is taken as the cubic fluorite", "condition": "a bulk crystal strained across its polar axis, by −2% in both directions, with c relaxed, as in a film", "wall": "180° wall on (010), with the tetragonal pattern kept and the polar layers in register", "domains": "B is A under the operation (−a,b,−c) about a cation's site of the cubic fluorite. The tetragonal pattern is the oxygen columns' alternating shift along a.", "route": "As the wall moves, each oxygen stays within its own tetrahedron of cations.", "method": "Plane-wave PAW DFT at 0 K, with no applied field and no zero-point energy, in our DFT code, whose builds are named with the runs below. The main method is r²SCAN+rVV10, on whose forces the structures were relaxed. The periodic cell has 132 sites and two walls, and is 55 Å long. Its first two vectors are the single domain's, and its third was free, under that domain's own stress, so that the energies are enthalpies. The two domains were joined at a plane and relaxed, from 1 start. The learned potential PET-MAD then relaxed 15 shaken or shifted copies of one wall, and DFT tried 1 of the other forms that it found. The step is a climbing elastic band of 7 images, on which one wall moves by 4.96 Å to its next like place, everywhere at once. PET-MAD relaxed 6 starting paths, and DFT 1 of them, with steps that the potential proposed. For those starts and steps, a rough term for long-range electric fields was added to the potential. All that was done again in r²SCAN and PBEsol, each from its own relaxed crystal. The values in LDA and HSE06 are single points on the main method's structures, stretched to each one's own lattice, which tend to agree better than separate relaxations would. At this wall the LDA can favour the form halfway through a step, where it usually has no point. So its barriers, which count from a band's ends, can lie far under its highest climbs, as they did by 21 to 69% in three alloys that are rich in Zr. Our DFT code's energies are on a 4×4×1 k-mesh through Γ, where the relaxations had it shifted, at a cutoff of 540 eV (510 in HSE06). Its search for lower electronic states was on for each of those points, which were closed shells, without spin. A real wall moves far more easily, by small nuclei and with the help of heat.", "numerical_checks": "In a few early wurtzites and PbTiO₃, VASP's wall energies and barriers on the same structures lay within 3% of these. In 19 walls a search three times as wide changed no energy by over 0.1%, and lowered no barrier by over 3.4 mJ/m² (7%). In short cells of 17 wurtzites and PbTiO₃ the RPA's wall energies lay 3 to 14% over r²SCAN's, and its barriers within 9%. In AgI, CuI and CuBr its energies were 25 to 290% higher, and its barriers up to 41%. In nine fluorites its energies lay within 3%, but for the Pbca wall's, which were about 10 mJ/m² (35 to 71%) lower, and its barriers were up to 54% higher. In longer cells GaN's values moved by under 1%, and the energy and barrier of PbTiO₃'s 90° wall by 1.5 and 11%.", "series": ["The 180° wall on (010), with the tetragonal pattern kept and the polar layers in register, moving so that each oxygen stays within its own tetrahedron of cations, in bulk ZrO₂ that is strained across its polar axis, changing the biaxial strain"], "lab_check": "No measured wall energy, barrier or binding energy was found for HfO₂ or ZrO₂, so these values are unchecked. Of the first twelve 180° walls calculated in Hf₀.₅Zr₀.₅O₂, the main method's lowest is the one that is locally Pbca, which is the one that has been imaged (PMC8814215). That is a weak test, since earlier calculations agree. A preprint's line scans find more La at two of HfO₂'s walls than in the domains (arXiv:2603.15041), and our mark, set beforehand, was that La paired with a vacancy binds by over 0.05 eV at more than half of the walls. It does so at four of the six that were calculated, one of them by only 0.07 eV, and the other two give no binding, since the vacancy hops. That too is weak, as it tests only a sign, and our rule for telling a hop was settled after those runs.", "doubts": ["Some of these results are doubtful; see the notes after them."], "wall_energy_mJ_per_m2": {"r²SCAN+rVV10": 330.5, "r²SCAN": 323.5, "PBEsol": 295.8, "LDA": 280.8, "HSE06": 312.2}, "barrier_to_one_step_mJ_per_m2": {"r²SCAN+rVV10": 32.0, "r²SCAN": 37.9, "PBEsol": 30.5, "LDA": 12.4, "HSE06": 33.6}, "agreement": "The methods agree on the sign of the wall's energy, and span 15% of the largest value. The methods agree on the sign of the barrier, and span 67% of the largest value.", "frame": "The wall lies in the xy plane, with the domain A above it and B below, and a step moves it upwards, so that B grows. From the non-polar parent, A's cations are shifted against its anions towards +x, and B's towards −x, and at a 90° wall both towards +z as well. A row is a line of atoms along x.", "in_r²SCAN+rVV10": {"single_domain": {"lattice_Å": {"a": 5.166, "b": 4.959, "c": 5.152}, "tensile_stress_GPa": {"a": -10.2, "b": -9.5, "c": 0.0}, "change_of_polarisation_as_the_wall_passes_by_Berry_phases_µC_per_cm2": 121.3}, "expansion_across_the_wall_pm": 10, "offset_of_A's_cation_lattice_from_B's_along_x_and_y_pm": [-3, 0], "rows_across_the_wall": {"columns": "element, height above the wall (Å), shift along x (Å) from the middle of its four cations in the cubic parent", "rows": ["O -7.4 0.013", "O -7.4 0.011", "O -4.9 0.445", "O -4.9 0.527", "O -2.5 0.081", "O -2.5 -0.009", "O 0.0 -0.001", "O 0.0 -0.001", "O 2.5 -0.083", "O 2.5 0.008", "O 5.0 -0.445", "O 5.0 -0.527", "O 7.5 -0.013", "O 7.5 -0.011"]}, "bonds_and_charges": {"about": "An ion's neighbours are the counter-ions within 1.27 times the mean of its three shortest bonds.", "in_a_domain": {"O": {"least_and_most_Bader_charge": [-1.35, -1.34]}, "Zr": {"ions_by_number_of_neighbours": {"7": 4}, "shortest_mean_longest_bond_Å": [2.017, 2.143, 2.223], "least_and_most_Bader_charge": [2.69, 2.69]}}, "within_2.9_Å_of_the_wall": {"O": {"least_and_most_Bader_charge": [-1.36, -1.34]}, "Zr": {"ions_by_number_of_neighbours": {"8": 4}, "shortest_mean_longest_bond_Å": [2.068, 2.218, 2.419], "least_and_most_Bader_charge": [2.7, 2.7]}}, "the_same_at_the_top_of_the_step": {"Zr": {"ions_by_number_of_neighbours": {"8": 6}, "shortest_mean_longest_bond_Å": [2.063, 2.219, 2.56], "least_and_most_Bader_charge": [2.7, 2.7]}, "O": {"least_and_most_Bader_charge": [-1.36, -1.34]}}}, "step": {"wall's_area_in_the_cell_Å2": 26.6, "images'_energies_meV": [0, 22, 47, 53, 37, 52, 46, 20, -2], "share_of_the_step's_dipole_by_formal_charges": [0.0, 0.11, 0.21, 0.3, 0.5, 0.7, 0.78, 0.88, 1.0], "furthest_move": "O, by 0.68 Å", "order": "The cell's 4 moving rows go one after another.", "field_that_would_tilt_every_image_below_the_start_to_first_order_MV_per_cm": 2.2}}, "in_r²SCAN": {"lattice_Å": {"a": 5.18, "b": 4.97, "c": 5.164}, "tensile_stress_GPa": {"a": -9.8, "b": -9.5, "c": 0.0}, "change_of_polarisation_as_the_wall_passes_by_Berry_phases_µC_per_cm2": 118.0}, "in_PBEsol": {"lattice_Å": {"a": 5.151, "b": 4.949, "c": 5.142}, "tensile_stress_GPa": {"a": -9.8, "b": -9.2, "c": 0.0}, "change_of_polarisation_as_the_wall_passes_by_Berry_phases_µC_per_cm2": 122.0}, "band_edges": {"about": "On the k-mesh, with the potentials lined up in the middles of the domains.", "r²SCAN+rVV10": {"gap_of_a_single_domain_eV": 4.381, "gap_of_the_cell_with_walls_eV": 4.341, "shifts_of_its_valence_and_conduction_edges_eV": [0.07, 0.03]}, "HSE06": {"gap_of_a_single_domain_eV": 5.508, "gap_of_the_cell_with_walls_eV": 5.462, "shifts_of_its_valence_and_conduction_edges_eV": [0.08, 0.04]}}, "structure_in_r²SCAN+rVV10": {"about": "The atoms within 5.5 Å of the plane where the domains were joined, in Å.", "cell": [[5.152, 0.0, 0.0], [0.0, 5.166, 0.0], [-0.001, 0.0, 54.743]], "atoms": ["O 1.277 1.215 -5.194", "O 3.853 1.368 -5.194", "O 1.275 3.788 -4.796", "O 3.851 3.961 -4.797", "Zr -0.031 2.435 -3.840", "Zr 2.545 0.148 -3.840", "O 1.742 1.839 -2.800", "O 4.318 0.744 -2.800", "O 1.824 4.438 -2.195", "O 4.400 3.311 -2.195", "Zr 0.048 -0.103 -1.194", "Zr 2.625 2.686 -1.194", "O 1.370 1.125 -0.088", "O 3.946 1.458 -0.088", "O 1.280 3.656 0.070", "O 3.856 4.093 0.070", "Zr -0.047 2.568 1.235", "Zr 2.529 0.015 1.235", "O 1.249 1.525 2.485", "O 3.825 1.058 2.485", "O 1.249 4.143 2.484", "O 3.825 3.606 2.484", "Zr -0.030 0.015 3.734", "Zr 2.546 2.568 3.734", "O 1.127 1.125 5.058", "O 3.703 1.457 5.058", "O 1.218 3.656 4.898", "O 3.794 4.092 4.898"]}, "notes_on_the_results": {"doubts": ["In PBEsol: The cell's two walls aren't alike, so the energy rests on their mean, while the step is one's."]}, "run_times": ["r²SCAN+rVV10 relaxation of the unit cell in our DFT code, with starts or steps proposed by the learned potential PET-MAD, and its Berry phases, 2 runs (12 atoms): 42 to 45 s each on 8 vCPUs (AMD EPYC).", "r²SCAN+rVV10 relaxations and elastic bands of a clean wall in our DFT code, with starts or steps proposed by the learned potential PET-MAD and a rough term for long-range fields (132 atoms): 3,264 s on 16 vCPUs (AMD EPYC).", "r²SCAN+rVV10 single points in our DFT code, with a search for lower electronic states (132 atoms): 499 s on 16 vCPUs (AMD EPYC).", "LDA relaxation of the unit cell in our DFT code, with starts or steps proposed by the learned potential PET-MAD, and its Berry phases, 2 runs (12 atoms): 42 to 87 s each on 8 vCPUs (AMD EPYC).", "LDA single points in our DFT code, with a search for lower electronic states (132 atoms): 144 s on 16 vCPUs (AMD EPYC).", "HSE06 relaxation of the unit cell in our DFT code, with starts or steps proposed by the learned potential PET-MAD, 2 runs (12 atoms): 51 to 79 s each on 8 vCPUs (AMD EPYC).", "HSE06 single points in our DFT code, with a search for lower electronic states (132 atoms): 96 s on one H200.", "r²SCAN relaxation of the unit cell in our DFT code, with starts or steps proposed by the learned potential PET-MAD, and its Berry phases, 2 runs (12 atoms): 49 to 94 s each on 8 vCPUs (AMD EPYC).", "r²SCAN relaxations and elastic bands of a clean wall in our DFT code, with starts or steps proposed by the learned potential PET-MAD and a rough term for long-range fields (132 atoms): 6,023 s on 16 vCPUs (AMD EPYC).", "r²SCAN single points in our DFT code, with a search for lower electronic states (132 atoms): 629 s on 16 vCPUs (AMD EPYC).", "PBEsol relaxation of the unit cell in our DFT code, with starts or steps proposed by the learned potential PET-MAD, and its Berry phases, 2 runs (12 atoms): 51 to 74 s each on 8 vCPUs (AMD EPYC).", "PBEsol relaxations and elastic bands of a clean wall in our DFT code, with starts or steps proposed by the learned potential PET-MAD and a rough term for long-range fields (132 atoms): 3,783 s on 16 vCPUs (AMD EPYC).", "PBEsol single points in our DFT code, with a search for lower electronic states (132 atoms): 172 s on 16 vCPUs (AMD EPYC)."]}